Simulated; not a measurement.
{"formula": "OsSi4As4", "space_group": "P1", "property": "spin–orbit splittings at the band edges", "method": {"name": "r²SCAN with spin–orbit coupling", "program": "dft", "known_error": "In our tests on 11 semiconductors with no atom heavier than tellurium, r²SCAN's split-off energies were typically 5% under the measured ones (in Carrier and Wei, arXiv:cond-mat/0403409), while its gaps are usually too narrow, and its spin splittings have had only one test against measurement (Sakano et al., arXiv:1205.3005)."}, "notes": ["The bands, and so the gap, were made self-consistent with spin–orbit coupling, with no atom moved.", "Coordinates of k are in the reciprocal axes of the conventional cell.", "The remaining notes are on the crystal's structure and ground state.", "The gap in r²SCAN is typically 20 to 30% too narrow, by our tests.", "With spin–orbit coupling a gap in r²SCAN is usually too narrow, so it needn't be nearer the real one than the gap without."], "values": {"r²SCAN_gap_without_the_coupling_eV": 1.53, "r²SCAN_gap_with_the_coupling_eV": 1.38, "valence_top_at": "near k = (0.02, 0, 0.02)", "conduction_bottom_at": "near k = (0.08, 0.4, 0.51)", "valence_spin_splitting_meV": 15, "valence_spin_splitting_coefficient_α_eV_Å": 0.27, "conduction_spin_splitting_meV": 30}, "structure": {"cell": {"a": 5.151, "b": 5.87, "c": 6.417, "alpha": 85.43, "beta": 68.35, "gamma": 70.55}, "sites": [["Os", "1a", 0, 0, 0], ["Si", "1a", 0.2392, 0.3604, 0.4368], ["Si", "1a", 0.3508, 0.6162, 0.8889], ["Si", "1a", 0.6836, 0.7941, 0.2245], ["Si", "1a", 0.8517, 0.9835, 0.7005], ["As", "1a", 0.1651, 0.0277, 0.3237], ["As", "1a", 0.3441, 0.2405, 0.7655], ["As", "1a", 0.6269, 0.4272, 0.1253], ["As", "1a", 0.7666, 0.6578, 0.5692]], "relaxed_in": "r²SCAN", "starting_structure": "a calculated one from the Alexandria database"}, "ground_state": {"method": "r²SCAN", "program": "dft", "energy_above_hull_meV_per_atom": 36, "magnetic_order": "none"}, "notes_on_the_results": {"notes": ["Without the coupling, neither edge is a threefold level that lies clear of the other bands, so no split-off energy is given.", "Spins at the valence edge: the band's two branches lie 15 meV apart. The edge lies 0.029 Å⁻¹ from Γ, where time reversal makes them meet, and 2.1 meV higher than the band there. Near Γ they part by 2αk, with a linear coefficient α of 0.27 eV Å roughly along [3 −2 1], 0.07 roughly along [2 −1 −3], and next to nothing at right angles to both. The spins keep mostly to one axis, roughly along [1 0 −2]. Their component along it makes up 96% of their squared length, with each direction of k weighted by its splitting squared. But the spin–orbit field that splits the branches keeps less to one axis than the spins do, since they follow it more fully along some axes than along others. The field's share, which is the largest α² over the sum of α² along α's three principal axes, is 93%, and counts as the overall share. Rashba's pattern makes up 60% of the spins' squared length, with the same weights.", "Spins at the conduction edge: the band's two branches lie 30 meV apart. The edge lies 0.189 Å⁻¹ from the zone-boundary point k = (0, 0.5, −0.5), where time reversal makes them meet, and 61 meV lower than the band there. That is more than the splitting, so the edge has been moved by something else, and no linear coefficient describes it. Close to that point the band's branches part by 2αk, with α of 0.38 eV Å roughly along [2 −2 −1], 0.22 roughly along [1 1 −1], and next to nothing at right angles to both, which doesn't count as the edge's."]}, "run_times": {"this_property": ["r²SCAN+SOC single point with band energies (9 atoms, 72 k-points, with a search for the band edges over many further k-points): 50 s on 16 vCPUs (Intel Xeon)."]}}